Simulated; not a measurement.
{"material": "amorphous SiO₂/largely crystalline HfO₂ with an oxide layer of 50% Be and 50% In", "family": "dipole layers between amorphous silica and largely crystalline hafnia", "design": {"dopant": "Be", "codopant": "In", "share": 50}, "added_cations_1e14_per_cm2": {"Be": 3.63, "In": 3.63}, "method": "Learned potentials made this structure. NEP89 quenched the two films, and PET-MAD relaxed them, and then, with every mass set to 25 u, melted the middle of the stack at 5000 K, held it at 3200 K for 4.5 ps, cooled it to 1400 K in 9 ps and then to 100 K, and relaxed it. r²SCAN at 500 eV (PAW, Γ point, dipole correction) then relaxed it for up to 12 steps, towards 0.12 eV/Å. Atoms tagged 0 stayed where the potentials put them, and those tagged 2 moved as one body. The undoped stacks' and crystalline oxides' values were calculated beforehand in the DFT code, with the same PAW files. A threshold shift is the vacuum step of a blank, which is the same stack with a layer of HfO₂, less this stack's.", "check_against_measurements": "This method missed its check: for six elements, differences between mean shifts were 0.32 V off, where 0.25 was allowed and predicting no change gives 0.44. That supports a large change's direction, and not its size. The other quantities are unchecked. No measured shift was compared for Be. No measured shift was compared for In.", "limits": "There is no silicon channel, gate metal or fixed charge, and the layer was put at the interface by hand. The potentials have no explicit long-range electrostatics. PET-MAD's energies favour large dipoles more than r²SCAN's do, so it probably exaggerates differences between layers. The slab's free faces can set its gap. The melt's height is fixed by an assumed volume for each oxide, which the added thickness mostly repeats.", "note": "This is one small glass. Its step scatters from glass to glass by 0.6 to 1.2 V, depending on the layer, so only the mean of many is a prediction. A state's shares are as the DFT code divides it among the atoms, and another division would give other shares.", "zero_of_the_shifts": "The blank only adds HfO₂ to HfO₂, which should shift nothing, yet its vacuum step lies 0.26 ± 0.05 V from that of the stack with no layer, for an unknown cause. So the zero of these shifts is unsure by about that much, and those from the blank were mostly more negative than the measured ones. This layer's mean shift is negative from the blank and positive from the stack with no layer, so the calculation doesn't show which way it moves a threshold.", "threshold_shift_of_all_cells_V": {"mean": -0.078, "standard_error": 0.077, "cells": 125, "mean_from_the_stack_with_no_layer": 0.182}, "r2SCAN": {"vacuum_step_hafnia_less_silica_eV": -0.727, "slab_gap_eV": 3.097, "highest_filled_state_shares": {"O": 0.96, "Si": 0.0, "Hf": 0.04, "In": 0.0, "Be": 0.0}, "lowest_empty_state_shares": {"O": 0.5, "Si": 0.01, "Hf": 0.06, "In": 0.42, "Be": 0.01}, "threshold_shift_V": -0.913, "largest_force_left_eV_per_angstrom": 0.099, "dopants": {"Be": {"effective_coordination_number": 3.22, "oxygen_bond_angstrom": 1.581, "share_of_its_oxygens_on_Si": 0.38, "share_of_its_oxygens_on_Hf": 0.69}, "In": {"effective_coordination_number": 4.6, "oxygen_bond_angstrom": 2.11, "share_of_its_oxygens_on_Si": 0.5, "share_of_its_oxygens_on_Hf": 0.78}}, "Si_O_Si_bridges": 40, "oxygens_on_one_Si": 16, "O_O_bonds": 0}, "HSE06_on_that_structure": {"vacuum_step_hafnia_less_silica_eV": -0.804, "slab_gap_eV": 4.174}, "structure_from_the_learned_potentials": {"cell_angstrom": [10.5, 10.5, 28.0], "elements": "O O Si O Si O Si O O O O Si O Si O O Si O O O O O O Si O O O O Si O O O Si Si Si O O Si O O Si O Si O O Si Si O O Si O Si Si O Si Si O O O O O O O O O O O Si O O Si Si O O Hf Hf O O O Hf Hf O O O O Hf Hf O Hf O Hf Hf O O O O O O O Hf Hf O O O O O O O O O Hf Hf O O O Hf Hf O O Hf O Hf O O O O Hf O Hf Hf O Hf Hf O O O O O Hf O Hf O O O O In O O In O In Be O O Be Be In O O Be O O", "tags": "000011001110110101010000001100001000010110110011101011110100011001001010111221221112122122212111212211112111122112121222212221112221122212121221111111111111111111", "positions_angstrom": [[2.664, 7.051, 7.262], [5.564, 3.476, 7.733], [6.219, 0.589, 6.763], [2.446, 10.055, 8.673], [4.294, 4.153, 11.737], [7.783, 2.488, 10.088], [6.163, 3.412, 6.233], [1.375, 8.033, 5.229], [5.082, 0.04, 12.653], [5.298, 5.406, 11.519], [9.477, 8.376, 11.697], [8.824, 4.387, 7.051], [0.136, 7.764, 14.992], [3.903, 5.685, 15.37], [7.292, 1.156, 7.875], [0.07, 6.094, 11.695], [5.41, 6.345, 5.739], [4.103, 7.001, 9.662], [6.736, 7.254, 5.43], [0.252, 0.037, 9.808], [0.376, 8.959, 7.48], [8.032, 5.595, 7.731], [9.531, 3.603, 8.291], [0.558, 3.048, 8.313], [3.46, 4.846, 8.311], [6.916, 9.828, 6.029], [4.884, 2.834, 12.536], [3.63, 4.187, 16.032], [0.179, 8.973, 5.882], [4.008, 6.889, 5.045], [3.392, 2.081, 8.333], [5.607, 4.732, 5.415], [0.79, 1.333, 10.657], [7.649, 8.38, 6.221], [3.836, 6.4, 8.189], [9.908, 4.815, 5.91], [5.872, 1.86, 5.766], [8.513, 2.531, 11.523], [5.21, 6.528, 7.338], [0.982, 8.079, 9.94], [9.832, 5.081, 12.766], [7.77, 8.082, 7.831], [5.329, 6.824, 10.734], [9.298, 6.798, 9.552], [9.162, 8.438, 5.583], [3.307, 0.58, 7.711], [7.897, 6.807, 8.787], [7.636, 1.592, 12.523], [0.518, 4.5, 13.627], [0.934, 4.253, 5.805], [2.115, 1.013, 11.49], [4.21, 3.451, 8.597], [7.071, 1.116, 9.494], [1.25, 2.656, 17.041], [0.993, 9.366, 8.931], [5.588, 9.022, 13.0], [0.987, 2.714, 5.183], [4.234, 3.414, 10.24], [1.383, 4.032, 7.334], [1.86, 5.415, 5.171], [4.829, 0.07, 7.459], [0.992, 2.729, 9.827], [7.845, 10.368, 10.173], [2.594, 0.757, 6.256], [7.766, 3.491, 6.251], [5.513, 1.032, 9.825], [0.278, 0.039, 5.376], [2.464, 6.873, 5.642], [6.721, 6.828, 9.903], [0.528, 1.597, 7.565], [10.24, 7.343, 10.724], [1.073, 1.298, 6.035], [8.89, 3.904, 15.855], [2.889, 4.545, 12.31], [7.201, 5.448, 18.999], [2.674, 8.869, 22.534], [1.204, 8.872, 21.141], [2.29, 9.206, 15.856], [9.175, 8.88, 20.933], [2.676, 1.867, 22.534], [3.985, 10.166, 16.431], [3.627, 6.831, 16.507], [6.074, 7.062, 19.303], [1.529, 0.12, 22.955], [7.229, 0.624, 14.988], [2.675, 5.365, 22.532], [0.092, 3.618, 21.418], [0.416, 3.445, 19.346], [7.929, 5.371, 22.518], [3.973, 7.118, 22.904], [5.338, 7.12, 21.428], [8.619, 10.198, 11.968], [3.972, 0.118, 22.909], [6.264, 3.643, 19.357], [8.129, 10.444, 18.788], [9.075, 5.599, 18.18], [9.175, 1.87, 20.936], [9.775, 0.247, 16.487], [1.207, 5.368, 21.135], [5.336, 0.119, 21.431], [10.208, 3.931, 17.528], [6.36, 1.884, 17.329], [6.497, 5.059, 17.161], [0.525, 0.296, 19.261], [3.921, 8.873, 20.948], [6.647, 3.21, 14.941], [8.382, 8.085, 18.186], [2.531, 5.992, 14.497], [4.377, 1.11, 15.216], [6.451, 8.871, 21.135], [5.339, 3.619, 21.428], [8.001, 2.037, 16.11], [3.201, 3.467, 18.418], [6.453, 1.868, 21.142], [9.9, 1.553, 11.558], [0.094, 7.12, 21.417], [1.924, 1.938, 18.841], [9.226, 7.123, 22.886], [6.782, 0.118, 22.953], [7.928, 8.871, 22.52], [9.179, 5.372, 20.933], [7.24, 5.216, 15.225], [1.528, 3.62, 22.955], [9.224, 0.122, 22.897], [3.925, 1.866, 20.948], [3.148, 0.62, 17.887], [9.864, 9.694, 18.141], [9.686, 10.04, 13.678], [7.93, 1.868, 22.524], [0.09, 0.122, 21.421], [3.973, 3.615, 22.904], [5.85, 1.599, 13.963], [7.255, 1.71, 19.17], [6.453, 5.371, 21.134], [6.784, 3.623, 22.949], [1.531, 7.117, 22.949], [1.249, 5.224, 16.974], [9.223, 3.621, 22.889], [6.63, 8.964, 18.774], [3.925, 5.366, 20.948], [1.61, 7.056, 16.202], [1.207, 1.871, 21.139], [6.784, 7.122, 22.948], [5.75, 0.204, 19.378], [7.369, 7.33, 15.45], [8.809, 7.941, 14.002], [5.124, 8.003, 11.825], [5.34, 5.64, 14.658], [5.011, 3.454, 17.451], [7.231, 9.041, 12.921], [0.557, 9.902, 15.078], [1.951, 4.986, 13.413], [5.16, 8.712, 14.525], [8.64, 5.841, 13.646], [2.358, 3.948, 17.043], [6.11, 8.235, 15.661], [4.1, 1.264, 11.192], [8.927, 4.0, 11.939], [5.672, 9.031, 17.005], [9.483, 7.058, 17.954], [0.336, 7.836, 17.768], [8.74, 2.496, 18.029]]}, "structure_after_r2SCAN": {"cell_angstrom": [10.5, 10.5, 28.0], "elements": "O O Si O Si O Si O O O O Si O Si O O Si O O O O O O Si O O O O Si O O O Si Si Si O O Si O O Si O Si O O Si Si O O Si O Si Si O Si Si O O O O O O O O O O O Si O O Si Si O O Hf Hf O O O Hf Hf O O O O Hf Hf O Hf O Hf Hf O O O O O O O Hf Hf O O O O O O O O O Hf Hf O O O Hf Hf O O Hf O Hf O O O O Hf O Hf Hf O Hf Hf O O O O O Hf O Hf O O O O In O O In O In Be O O Be Be In O O Be O O", "tags": "000011001110110101010000001100001000010110110011101011110100011001001010111221221112122122212111212211112111122112121222212221112221122212121221111111111111111111", "positions_angstrom": [[2.664, 7.051, 7.262], [5.564, 3.476, 7.733], [6.219, 0.589, 6.763], [2.446, 10.055, 8.673], [4.44, 4.153, 11.725], [7.866, 2.498, 10.093], [6.163, 3.412, 6.233], [1.375, 8.033, 5.229], [5.284, 0.094, 12.711], [5.365, 5.457, 11.506], [9.626, 8.315, 11.681], [8.824, 4.387, 7.051], [0.456, 7.842, 14.955], [4.225, 5.779, 15.309], [7.292, 1.156, 7.875], [0.24, 6.019, 11.58], [5.41, 6.345, 5.739], [4.142, 7.019, 9.659], [6.736, 7.254, 5.43], [0.316, 0.003, 9.879], [0.376, 8.959, 7.48], [8.032, 5.595, 7.731], [9.531, 3.603, 8.291], [0.558, 3.048, 8.313], [3.46, 4.846, 8.311], [6.916, 9.828, 6.029], [5.112, 2.88, 12.526], [3.996, 4.304, 16.023], [0.179, 8.973, 5.882], [4.008, 6.889, 5.045], [3.392, 2.081, 8.333], [5.607, 4.732, 5.415], [0.915, 1.34, 10.653], [7.649, 8.38, 6.221], [3.836, 6.4, 8.189], [9.908, 4.815, 5.91], [5.872, 1.86, 5.766], [8.64, 2.542, 11.508], [5.21, 6.528, 7.338], [1.066, 8.031, 9.875], [10.036, 5.078, 12.733], [7.77, 8.082, 7.831], [5.384, 6.877, 10.733], [9.348, 6.794, 9.522], [9.162, 8.438, 5.583], [3.307, 0.58, 7.711], [7.932, 6.812, 8.784], [7.801, 1.568, 12.495], [0.722, 4.54, 13.621], [0.934, 4.253, 5.805], [2.25, 1.03, 11.46], [4.21, 3.451, 8.597], [7.152, 1.116, 9.501], [1.644, 2.802, 17.039], [1.016, 9.35, 8.926], [5.812, 9.074, 13.003], [0.987, 2.714, 5.183], [4.338, 3.412, 10.229], [1.383, 4.032, 7.334], [1.86, 5.415, 5.171], [4.829, 0.07, 7.459], [1.056, 2.728, 9.801], [7.988, 10.389, 10.14], [2.594, 0.757, 6.256], [7.766, 3.491, 6.251], [5.604, 0.995, 9.855], [0.278, 0.039, 5.376], [2.464, 6.873, 5.642], [6.769, 6.848, 9.897], [0.528, 1.597, 7.565], [10.343, 7.286, 10.673], [1.073, 1.298, 6.035], [9.228, 4.064, 15.87], [3.023, 4.473, 12.307], [7.595, 5.655, 18.972], [3.213, 9.075, 22.546], [1.743, 9.078, 21.153], [2.609, 9.334, 15.808], [9.714, 9.086, 20.946], [3.215, 2.073, 22.546], [4.316, 10.235, 16.434], [3.969, 6.967, 16.41], [6.488, 7.265, 19.31], [2.068, 0.326, 22.967], [7.581, 0.744, 15.007], [3.214, 5.571, 22.544], [0.631, 3.824, 21.431], [0.858, 3.637, 19.344], [8.468, 5.576, 22.53], [4.512, 7.324, 22.916], [5.877, 7.325, 21.44], [8.853, 10.194, 11.893], [4.511, 0.324, 22.921], [6.712, 3.839, 19.36], [8.569, 10.619, 18.82], [9.464, 5.766, 18.158], [9.714, 2.075, 20.948], [10.159, 0.368, 16.473], [1.746, 5.574, 21.148], [5.875, 0.325, 21.443], [10.605, 4.081, 17.542], [6.795, 2.078, 17.331], [6.85, 5.227, 17.157], [0.961, 0.464, 19.264], [4.46, 9.079, 20.96], [7.004, 3.313, 14.895], [8.79, 8.261, 18.189], [2.833, 6.026, 14.446], [4.734, 1.205, 15.274], [6.989, 9.076, 21.147], [5.878, 3.824, 21.44], [8.402, 2.168, 16.086], [3.61, 3.619, 18.412], [6.992, 2.073, 21.154], [10.037, 1.592, 11.542], [0.633, 7.325, 21.429], [2.333, 2.092, 18.829], [9.764, 7.328, 22.898], [7.321, 0.323, 22.965], [8.466, 9.076, 22.532], [9.717, 5.577, 20.945], [7.559, 5.318, 15.21], [2.067, 3.825, 22.967], [9.763, 0.328, 22.909], [4.464, 2.072, 20.96], [3.525, 0.721, 17.892], [10.284, 9.858, 18.155], [9.989, 10.073, 13.575], [8.469, 2.074, 22.536], [0.629, 0.328, 21.433], [4.512, 3.821, 22.916], [6.176, 1.681, 13.989], [7.706, 1.898, 19.165], [6.992, 5.576, 21.146], [7.322, 3.829, 22.961], [2.07, 7.322, 22.962], [1.643, 5.359, 16.969], [9.762, 3.827, 22.902], [7.05, 9.163, 18.771], [4.463, 5.571, 20.96], [1.955, 7.188, 16.172], [1.745, 2.076, 21.151], [7.323, 7.327, 22.96], [6.207, 0.414, 19.377], [7.694, 7.441, 15.443], [9.11, 8.007, 13.971], [5.274, 8.068, 11.829], [5.666, 5.728, 14.602], [5.405, 3.605, 17.441], [7.45, 9.101, 12.886], [0.846, 9.979, 15.018], [2.17, 4.996, 13.433], [5.452, 8.773, 14.548], [8.898, 5.911, 13.604], [2.739, 4.083, 17.043], [6.446, 8.357, 15.674], [4.26, 1.272, 11.285], [9.07, 3.992, 11.975], [6.053, 9.172, 17.013], [9.874, 7.227, 17.938], [0.728, 7.983, 17.738], [9.198, 2.603, 17.995]]}, "run_times": ["melt and quench of 2 cells with the learned potential PET-MAD, 64 runs (162 atoms): 2,107 to 5,176 s each on 4 vCPUs (AMD EPYC, Intel Xeon).", "r²SCAN relaxation, 128 runs (162 atoms): 114 to 849 s each on 16 vCPUs (AMD EPYC, Intel Xeon).", "HSE06 single point, 4 runs (162 atoms): 663 to 802 s each on 16 vCPUs (Intel Xeon)."]}